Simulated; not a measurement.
{"film": "amorphous InGaZnO₄ (cooled at 270 K/ps)", "defect": "an oxygen vacancy", "method": "Plane-wave PAW DFT in VASP 6.6.1, with the potentials In_d, Ga_d_GW, Zn, O and H, at 450 eV, in a periodic amorphous cell of about 72 metal atoms, made self-consistent at the one k-point (¼, ¼, ¼). Each run begins with a rough one in PBEsol, which in a charged cell gives a BRMIX warning, as it starts from neutral atoms. Every run is a single point at a structure that r²SCAN relaxed in our DFT code, in a cell that a learned potential had quenched. A defect's structure is a minimum from a search about one site. It needn't be the lowest there, nor its charge the stable one. The cell has one defect for about 100 O, and a uniform background cancels any charge. Its O are matched to the perfect film's by the least movement, which also names any vacant site, and a distance from the defect is from the nearest of that site and its H. The O K edge is the absorption of X-rays by one O's 1s electron, in the dipole approximation, as the mean of three polarisations. The cell is made self-consistent, without spin, with a whole 1s electron or half of one taken from that O and from the cell, in the meta-GGA r²SCAN or LAK. With that density held, the empty levels are found at four special k-points. A line's energy is its level, plus the cost in total energy of the whole hole in the same functional, plus one constant for each method, which puts crystalline ZnO's highest peak at 537.6 eV, the median of seven published spectra, which span 1.1 eV. Lines are Gaussians, 1 eV wide at half height, and there are no vibrations or excitations of a second electron. Everything is for 528 to 548 eV. The edge is where the cross-section first reaches 0.25 Mb, the mean energy is weighted by it, and a peak is a maximum that stands out by 3% of the highest. An initial-state shift is the depth of r²SCAN's 1s level with no hole, less the mean in the perfect cell. For that, the levels of the half of the atoms that lie furthest from the defect are aligned with the perfect cell's. The O is the hydroxyl's, or at a vacancy the one within 4 Å whose level the vacancy changes most, up or down. It's compared with the O at the same site of the perfect film. A film's spectrum would be the mean over all its O. In, Ga and Zn count as bonded to O within 2.65, 2.35 and 2.5 Å, and to H within 2.45, 2.2 and 2.25, and H to O within 1.3.", "film's_making": "The film is modelled by 8 cubic, periodic and stoichiometric cells of 168 atoms, with no surface and no hydrogen of their own. A learned potential cooled each from a melt, at 270 K/ps from 1,900 to 700 K, at no pressure. r²SCAN relaxed the cells to zero pressure, though a cube keeps a shear stress of about 1 GPa, and aged them: it put a vacancy (neutral, and +2) or a proton at each O, or a hydride beside each metal atom, relaxed, undid that and relaxed again, and kept any form that was over 0.04 eV lower with no O–O or metal–metal bond. A wider search can still find lower ones. A sputtered or ALD film isn't made so, and its structure may differ.", "known_errors": "At three sites in r²SCAN with a whole hole, a 3×3×3 mesh in place of the four k-points changed the cross-section by 1% on average, and moved the edge and peaks by at most 0.1 eV, though a faint peak can come or go. No larger cell was tried, and no second code has repeated a spectrum.", "lab_check": "Six measured peaks of crystalline β-Ga₂O₃, In₂O₃ and Mg(OH)₂ were compared with our nearest ones. On the scale that we had fixed beforehand, from the highest peaks of ZnO and MgO, r²SCAN's with a whole hole were 1.0 eV off on average, or 30% of the peaks' spacing, which misses our bar of 15%. That matched different peaks of MgO, so after seeing the spectra we set the scale here on ZnO alone. On it the miss is 0.5 eV (15%) with a whole hole in either functional, which is no fresh test. Half a hole does as well on the oxides, but gives no separate first peak in the hydroxide. The heights weren't checked, and we found no measured spectrum of a film like these or of a defect.", "series": "O K edges: oxygen vacancies in amorphous InGaZnO₄ (cooled at 270 K/ps)", "cell": {"name": "cell 6, site 100", "atoms_with_no_defect": "In24 Ga24 Zn24 O96", "side_Å": 12.91, "film's_density_g/cm³": 5.75}, "charge": "0", "metals_about_the_vacant_site_in_the_perfect_film": "In2GaZn", "atoms_within_4_Å_of_the_defect_or_described_below,_by_their_numbers_in_this_cell,_xyz_in_Å": "the vacant site: 0.00 0.00 0.00; Ga 29: 1.30 0.78 -0.32; Zn 64: -1.34 0.33 1.76; In 7: 1.04 -1.71 1.03; O 112: -0.13 1.83 1.76; O 121: -0.96 -1.61 1.71; O 74: 1.51 -0.16 -2.15; O 108: -0.11 -2.35 -1.42; In 9: -0.72 -0.77 -2.60; O 81: 0.91 2.47 -1.18; O 142: 2.86 1.00 0.68; O 95: -1.80 2.48 -0.51; Ga 34: -0.74 2.51 -2.02; O 106: -2.63 -0.90 -1.81; O 97: 1.68 -0.68 2.86; Zn 69: 1.77 -2.20 -2.14; O 161: -0.95 1.16 -3.23; O 157: 2.56 -2.55 -0.37; Zn 59: -1.04 3.38 1.04; O 109: -3.14 1.24 1.56; Ga 32: 3.24 0.07 2.28", "about_this_form": ["In r²SCAN this form's highest filled level lies 0.3 to 0.7 eV under the conduction edge. "], "O": "atom 74", "is": "the most changed O within 4 Å", "neighbours_(and_how_many_O_each_metal_has)": "Ga at 1.86 Å (4 O), Zn at 2.05 Å (5 O), Ga at 2.06 Å (3 O), In at 2.36 Å (5 O)", "from_the_defect_Å": 2.63, "in_the_perfect_film": "Ga at 1.81 Å (4 O), Zn at 1.95 Å (5 O), In at 2.14 Å (5 O)", "moved_from_there_Å": 0.21, "initial-state_shift_in_r²SCAN_eV": 0.3, "of_which_the_change_from_the_perfect_film_eV": 0.86, "absorption_in_the_perfect_film": {"cross-section_in_Mb_at_every_0.5_eV_from_528_eV": {"r²SCAN, whole hole": "0.00 0.00 0.00 0.00 0.01 0.03 0.08 0.17 0.33 0.55 0.70 0.77 0.77 0.70 0.70 0.71 0.69 0.71 0.76 0.77 0.78 0.82 0.80 0.75 0.74 0.67 0.58 0.53 0.49 0.41 0.37 0.37 0.36 0.34 0.34 0.34 0.33 0.32 0.31 0.32 0.33", "r²SCAN, half a hole": "0.00 0.00 0.00 0.01 0.03 0.07 0.12 0.20 0.34 0.52 0.64 0.70 0.70 0.74 0.77 0.75 0.74 0.76 0.79 0.81 0.88 0.92 0.91 0.97 1.02 0.91 0.82 0.76 0.62 0.53 0.50 0.48 0.44 0.42 0.41 0.41 0.38 0.37 0.37 0.38 0.37", "LAK, whole hole": "0.00 0.00 0.00 0.00 0.01 0.03 0.08 0.18 0.35 0.57 0.71 0.76 0.74 0.68 0.68 0.69 0.68 0.71 0.73 0.73 0.73 0.77 0.76 0.72 0.72 0.66 0.57 0.51 0.46 0.40 0.36 0.36 0.36 0.34 0.34 0.33 0.32 0.31 0.30 0.32 0.33"}, "peaks_in_eV_(and_Mb)": {"r²SCAN, whole hole": "533.7 (0.79), 538.6 (0.82)", "r²SCAN, half a hole": "535.0 (0.77), 539.9 (1.02)", "LAK, whole hole": "533.6 (0.77), 538.7 (0.77)"}, "edge_eV": {"r²SCAN, whole hole": 531.8, "r²SCAN, half a hole": 531.71, "LAK, whole hole": 531.75}, "mean_energy_eV": {"r²SCAN, whole hole": 538.65, "r²SCAN, half a hole": 538.99, "LAK, whole hole": 538.62}}, "absorption_with_the_defect": {"cross-section_in_Mb_at_every_0.5_eV_from_528_eV": {"r²SCAN, whole hole": "0.00 0.00 0.00 0.00 0.00 0.03 0.10 0.19 0.33 0.49 0.61 0.68 0.76 0.82 0.78 0.87 1.02 0.99 0.92 0.85 0.75 0.69 0.66 0.61 0.62 0.67 0.65 0.57 0.53 0.48 0.36 0.28 0.28 0.30 0.28 0.28 0.27 0.27 0.26 0.26 0.27", "r²SCAN, half a hole": "0.00 0.00 0.00 0.00 0.04 0.10 0.16 0.26 0.39 0.49 0.55 0.63 0.73 0.76 0.81 0.96 1.04 1.06 1.09 1.04 0.94 0.90 0.85 0.80 0.83 0.85 0.82 0.80 0.75 0.57 0.42 0.38 0.38 0.35 0.34 0.33 0.33 0.32 0.31 0.31 0.32", "LAK, whole hole": "0.00 0.00 0.00 0.00 0.01 0.04 0.11 0.20 0.35 0.50 0.62 0.68 0.76 0.80 0.78 0.88 0.99 0.92 0.86 0.79 0.69 0.65 0.63 0.58 0.58 0.64 0.63 0.57 0.52 0.46 0.34 0.28 0.28 0.29 0.28 0.28 0.27 0.26 0.26 0.26 0.27"}, "peaks_in_eV_(and_Mb)": {"r²SCAN, whole hole": "534.4 (0.82), 536.1 (1.03), 540.6 (0.67)", "r²SCAN, half a hole": "537.0 (1.09), 540.4 (0.85)", "LAK, whole hole": "536.0 (0.99), 540.7 (0.65)"}, "edge_eV": {"r²SCAN, whole hole": 531.75, "r²SCAN, half a hole": 531.47, "LAK, whole hole": 531.7}, "mean_energy_eV": {"r²SCAN, whole hole": 538.36, "r²SCAN, half a hole": 538.6, "LAK, whole hole": 538.32}}, "change_from_the_perfect_film_eV": {"edge": {"r²SCAN, whole hole": -0.05, "r²SCAN, half a hole": -0.24, "LAK, whole hole": -0.05}, "mean energy": {"r²SCAN, whole hole": -0.29, "r²SCAN, half a hole": -0.39, "LAK, whole hole": -0.3}}, "run_times": ["r²SCAN ground state, with core levels and field gradients, in VASP, 2 runs (167 to 168 atoms): 670 to 802 s each on 16 vCPUs (Intel Xeon).", "r²SCAN single point with a core hole, and its absorption at that density, in VASP, 2 runs (167 to 168 atoms): 2,069 to 2,651 s each on 16 vCPUs (AMD EPYC, Intel Xeon).", "r²SCAN single point with half a core hole, and its absorption at that density, in VASP, 2 runs (167 to 168 atoms): 2,378 to 3,350 s each on 16 vCPUs (AMD EPYC).", "LAK single point with a core hole, and its absorption at that density, in VASP, 2 runs (167 to 168 atoms): 2,432 to 2,469 s each on 16 vCPUs (AMD EPYC, Intel Xeon).", "LAK ground state, with core levels and field gradients, in VASP, 2 runs (167 to 168 atoms): 645 to 935 s each on 16 vCPUs (AMD EPYC, Intel Xeon)."]}